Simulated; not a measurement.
{"formula": "Zn2SiO4", "space_group": "I-42d", "property": "point defect", "of": {"defect": "Li on Zn's site"}, "method": {"name": "DD-RSH-CAM supercell at one k-point, with the atoms held where r²SCAN left them after a search in PBEsol, and corrected for its size", "program": "VASP 6.6.1, with our DFT code for the band gap and the permittivities, and pydefect 0.10.1 for the correction", "known_error": "Four deep acceptors' levels were 0.4 to 1.2 eV deeper than measured."}, "notes": ["Charges from +1 to −1 were calculated, in a supercell of 56 atoms whose images lie 9.5 Å apart. There, at one mean-value k-point, away from Γ, VASP relaxed six defect structures with PBEsol, and then, with r²SCAN, the best at each charge that the defect held. A relaxation stops, often at its first step in the second functional, once it is predicted to gain under 4 meV more in the first or 8 meV in the second, and that gain is counted. One that runs out of steps may have up to 50 meV left. The size correction (after Kumagai and Oba) uses a static permittivity of 8.8 to 9.0 by axis.", "Only the nearest neighbours are listed, so longer bonds may be left out.", "In our tests on nine oxides of Zn, Cd or main-group metals, DD-RSH-CAM's gap was always wider than the measured one, by 0.7 eV on average. So this gap may be too wide, and levels may lie nearer one edge or both than is given.", "The remaining notes are on the crystal's structure and ground state.", "The measured crystal that matches it was made under high pressure, and may be only metastable at normal pressure.", "A real form can lie above another if it is made at high pressure or temperature. DFT can also misrank two forms, as r²SCAN puts rutile above anatase, and hcp Co above bcc.", "The gap in r²SCAN is typically 20 to 30% too narrow, by our tests."], "caution": "Some of these results are doubtful; see the notes after them.", "values": {"host_band_gap_eV": 6.82, "stable_charges": [0, -1], "further_charges_may_be_stable": true, "transition_levels": [{"charges": "0/-1", "above_valence_band_eV": 2.39, "below_conduction_band_eV": 4.43}]}, "structure": {"cell": {"a": 7.013, "c": 6.441}, "sites": [["Zn", "8d", 0.3438, 0.25, 0.125], ["Si", "4a", 0, 0, 0], ["O", "16e", 0.0151, 0.693, 0.3921]], "relaxed_in": "r²SCAN", "starting_structure": "a measured one from the Crystallography Open Database"}, "ground_state": {"method": "r²SCAN", "program": "our DFT code", "energy_above_hull_meV_per_atom": 16, "magnetic_order": "none"}, "notes_on_the_results": {"notes": ["VASP then ran DD-RSH-CAM on three of the defect's structures and on the perfect cell, with the atoms held. Those are the states that were stable in r²SCAN or might become so, and the hybrid hasn't tested any other charge. The valence-band top is the perfect cell's highest level, moved by r²SCAN's step from its k-point to the true top, and the gap of 6.8 eV is DD-RSH-CAM's by our DFT code. DD-RSH-CAM's share of exact exchange falls from 100% at short range to 31% at long range, which is the inverse of the crystal's electronic permittivity, and is half way between at 0.3 Å.", "As the Fermi level rises through the gap, the defect's charge goes from 0 to −1. (0/−1) lies 2.39 eV above the valence-band top and 4.43 eV below the conduction-band bottom. No positive state was found to be stable in the gap (but no starting structure put a second hole into the first one's distortion).", "Counting from the valence-band top, the study from r²SCAN's energies, in HSE06's gap of 4.7 eV, has (0/−1) at 1.40 eV. That puts (0/−1) 3.34 eV below HSE06's conduction-band bottom. That study's energy at a charge of 0 isn't plain r²SCAN's, whose self-interaction tends to spread a carrier. The trapped hole's energy is taken from its orbital, as calculated in the same structure without that carrier.", "At a charge of −1, it has 4 O at 1.94 to 1.97 Å, where Zn had 4 O at 1.96 Å. At a charge of 0, with one unpaired electron and 83% of the atoms' spin on one O, it has 4 O at 1.89 to 2.16 Å, where Zn had 4 O at 1.96 Å.", "At a charge of 0, DD-RSH-CAM leaves a force of 1.6 eV/Å, net of any in the perfect cell, on an atom, so that state might gain up to some tenths of an eV by relaxing. With self-interaction taken out, the study in r²SCAN traps a hole 1.40 eV from the valence-band top, at a charge of 0. Methods can differ by half an eV or more on such a carrier, even on one structure.", "The remaining notes are on the crystal's structure and ground state.", "The crystal lies 16 meV per atom above another structure of this formula, a measured one (COD 9007627) in space group R-3."]}, "run_times": {"this_property": ["Our DFT code, r²SCAN DFPT permittivity and Born charges with their ground state (14 atoms, 4×4×4 k-mesh, further k-points of its own for the field's response): 10 s on 16 vCPUs (AMD EPYC).", "Our DFT code, RPA@r²SCAN dielectric matrix at one q-point with its ground state (14 atoms, 4 k-points, 661 empty bands, 150 eV screening cutoff): 16 s on 16 vCPUs (AMD EPYC).", "Our DFT code, DD-RSH-CAM single point (14 atoms, 32 k-points): 24 s on 16 vCPUs (AMD EPYC).", "Our DFT code, DD-RSH-CAM's screened stand-in single point with band energies (14 atoms, 32 k-points, bands at 1 k-point): 30 s on 16 vCPUs (AMD EPYC).", "Our DFT code, r²SCAN single point (14 atoms, 4×4×4 k-mesh): 8 s on 4 vCPUs (AMD EPYC).", "Our DFT code, HSE06 single point with band energies (14 atoms, 32 k-points, bands at 1 k-point): 18 s on 16 vCPUs (AMD EPYC).", "Our DFT code, r²SCAN single point with band energies (14 atoms, 5×5×5 k-mesh, bands at 4 k-points): 11 s on 4 vCPUs (AMD EPYC).", "Our DFT code, r²SCAN DFPT Γ-point phonons, permittivity and Born charges with their ground state (14 atoms, 4×4×4 k-mesh, further k-points of its own for the field's response): 22 s on 16 vCPUs (AMD EPYC).", "pydefect, finite-size charge corrections, 11 runs: 2 to 3 s each on 4 vCPUs (Intel Xeon), summing to 25 s.", "Its runs, timed or not, include those on the perfect crystal, and the semilocal search for the defect's structures."]}}